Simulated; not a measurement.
{"material": "amorphous Si₅₄La₄₀Ti₆ oxide", "nominal_atomic_percent": {"La": 14.29, "O": 64.29, "Si": 19.29, "Ti": 2.14}, "how_its_cells_were_made": "The learned potential PET-MAD-S 1.6 cooled 6 melts of about 98 atoms (starting temperature 3700 to 4200 K) at 82 to 93 K/ps, with its pressure corrected to DFT's, to 45% of their starting temperature, and then to 300 K in a few ps. VASP, in r²SCAN+rVV10 without spin, then relaxed each glass's atoms and volume at 0 K. Springs kept the hot anions from pairing. So fast a quench leaves more disorder than a real glass has, and the composition may really crystallise or unmix.", "cell": "Number 2 of 6. One cell's values scatter about the glass's.", "atoms_in_the_cell": {"La": 14, "O": 63, "Si": 19, "Ti": 2}, "structure": {"method": "A learned potential's quench, last relaxed in r²SCAN+rVV10 by our DFT code.", "cubic_cell_side_angstrom": 11.103, "positions_angstrom": {"La": [[6.19, 2.07, 3.81], [8.97, 3.46, 8.67], [4.25, 5.4, 4.87], [1.98, 0.22, 0.09], [1.8, 7.42, 1.61], [6.67, 0.65, 0.29], [2.32, 2.17, 3.82], [8.48, 5.34, 4.64], [6.56, 7.09, 7.32], [8.13, 9.59, 3.27], [6.01, 7.57, 0.79], [0.68, 11.04, 6.96], [7.81, 0.19, 7.42], [9.71, 2.18, 2.58]], "O": [[2.18, 7.68, 4.64], [2.81, 4.72, 7.56], [5.78, 8.16, 9.49], [8.75, 1.1, 9.58], [11.07, 2.28, 4.73], [6.91, 2.88, 7.56], [9.37, 4.76, 2.55], [2.55, 1.29, 6.24], [3.22, 9.25, 2.82], [8.31, 7.27, 2.27], [5.6, 9.43, 7.26], [1.65, 8.81, 10.71], [0.81, 3.23, 2.17], [1.02, 4.02, 10.61], [10.77, 5.74, 9.17], [0.62, 3.41, 7.06], [4.25, 3.66, 2.97], [4.48, 2.98, 5.55], [4.37, 10.79, 0.85], [9.51, 4.15, 6.29], [10.1, 10.95, 3.49], [3.79, 7.74, 0.26], [2.75, 2.32, 0.6], [4.46, 6.23, 2.54], [5.09, 5.25, 8.6], [1.37, 8.83, 6.89], [7.3, 5.45, 0.6], [5.11, 0.67, 6.43], [6.66, 3.27, 10.11], [6.4, 5.59, 5.47], [6.7, 10.41, 5.1], [2.55, 4.93, 1.34], [1.45, 10.25, 4.52], [7.6, 0.55, 2.41], [10.68, 7.84, 5.2], [5.91, 11.01, 9.27], [2.87, 6.9, 9.12], [0.97, 6.13, 6.5], [9.62, 10.01, 6.37], [4.96, 4.56, 0.5], [8.24, 5.76, 8.4], [2.08, 4.32, 5.02], [8.13, 3.0, 4.19], [10.56, 1.17, 0.47], [9.93, 9.98, 10.43], [7.56, 9.44, 0.25], [8.15, 7.86, 5.63], [5.8, 9.31, 2.5], [8.06, 9.38, 8.65], [9.79, 1.67, 7.02], [3.64, 9.55, 9.21], [9.89, 7.68, 7.66], [4.2, 6.85, 6.82], [4.2, 2.34, 8.19], [3.98, 9.55, 5.3], [9.02, 7.5, 10.21], [6.83, 2.9, 1.52], [0.38, 0.54, 9.22], [4.39, 0.45, 3.39], [0.39, 8.97, 2.41], [10.97, 6.19, 0.72], [1.35, 0.41, 2.35], [9.5, 4.33, 10.89]], "Si": [[10.46, 2.85, 6.1], [6.51, 4.04, 0.46], [4.0, 1.87, 6.62], [10.91, 5.06, 10.65], [4.5, 10.28, 2.38], [0.46, 10.4, 3.11], [1.56, 4.61, 6.52], [2.72, 9.22, 4.37], [3.0, 8.26, 10.03], [3.69, 5.98, 8.08], [1.74, 3.52, 0.9], [5.27, 9.59, 8.91], [9.48, 6.69, 8.84], [10.15, 0.48, 10.19], [9.54, 8.41, 6.24], [4.1, 4.81, 1.84], [8.6, 9.11, 10.14], [1.05, 7.62, 5.91], [5.29, 10.27, 5.87]], "Ti": [[9.05, 5.92, 1.31], [5.59, 3.43, 8.56]]}}, "density": {"method": "The volume that VASP's r²SCAN+rVV10 gave after the learned potential's quench.", "known_error": "It was 4% from the measured density (root mean square) in 45 oxide glasses and dense films.", "g_per_cm3": 4.35}, "thermal_conductivity": {"method": "Calculated by the harmonic theory of Allen and Feldman, in r²SCAN+rVV10 without spin, by our plane-wave PAW DFT code. That relaxed the cell's atoms again at its volume, to 0.003 eV/Å, and found its force constants by perturbation theory, at 500 eV and Γ. They were interpolated to 4×4×4 wavevectors, with the long-ranged forces of the Born charges. A mode's diffusivity sums its couplings to the others by the heat flux, and we gave that sum's delta function a Gaussian's standard deviation of 1.2 meV, which is four spacings of the lower half of the modes. The modes have Bose–Einstein statistics, and the structure is frozen at every temperature. Anharmonicity, the long free paths of sound waves, any electrons' heat and a film's interfaces are left out.", "known_error": "It usually reads low, and it failed its check on films. For about 55 bulk oxide glasses at room temperature, it gave a median 0.8 of the measured value, and 0.65 to 1.1 for eight in ten. About a quarter of those were measured as diffusivities, which we multiplied by our own heat capacities. For 19 oxide and nitride films the median was 0.8 too, but that range was 0.5 to 1.6, and it predicted the changes between one laboratory's films no better than assuming none. In–Zn and In–Ga–Zn oxides read 0.45 to 0.75, and no oxide of Hf or Zr could be checked. Other temperatures are nearly unchecked, and the cold values can be much lower still, as Si₃N₄'s was at 100 K.", "at_300_k_w_per_m_k": 0.628, "along_x_y_and_z_at_300_k_w_per_m_k": [0.679, 0.665, 0.541], "by_temperature_w_per_m_k": {"100 K": 0.343, "150 K": 0.454, "200 K": 0.531, "250 K": 0.587, "300 K": 0.628, "400 K": 0.684, "500 K": 0.718, "600 K": 0.74}}, "dielectric_response": {"method": "Perturbation theory in r²SCAN+rVV10 by our DFT code, on a shifted 2×2×2 mesh, with the ions' part from the harmonic modes at Γ. One soft mode can dominate that part in a cell.", "known_error": "These weren't themselves checked against measurements. In 356 oxide cells both constants were a median 2% above those of a method in VASP, whose static constant erred by about 25% against measured oxides. That one was 1.6 to 1.8 times too high for five of nine films with much La or Zr, and only 0.4 to 0.6 of the four highest measured constants, those of Nb₂O₅, SrTa₂O₆, LaLuO₃ and a bismuth borate.", "electronic_dielectric_constant": 3.21, "static_dielectric_constant": 12.2, "mean_born_charges_e": {"La": 4.02, "O": -1.99, "Si": 3.26, "Ti": 3.78}}, "run_times": ["r²SCAN+rVV10 relaxation, perturbation theory with a field and Allen–Feldman sums in our DFT code (98 atoms): 614 s on 16 vCPUs (AMD EPYC)."]}